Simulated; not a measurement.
{"material": "amorphous In₆₁Si₂₀Mg₁₉ oxide", "nominal_atomic_percent": {"In": 24.35, "Mg": 7.58, "O": 60.08, "Si": 7.98}, "how_its_cells_were_made": "The learned potential PET-MAD-S 1.6 cooled 6 melts of about 99 atoms (starting temperature 3400 to 4100 K) at 78 to 220 K/ps, with its pressure corrected to DFT's, to 45% of their starting temperature, and then to 300 K in a few ps. VASP, in r²SCAN+rVV10 without spin, then relaxed each glass's atoms and volume at 0 K. Springs kept the hot anions from pairing. So fast a quench leaves more disorder than a real glass has, and the composition may really crystallise or unmix.", "cell": "Number 1 of 6. One cell's values scatter about the glass's.", "atoms_in_the_cell": {"In": 24, "Mg": 8, "O": 60, "Si": 8}, "structure": {"method": "A learned potential's quench, last relaxed in r²SCAN+rVV10 by our DFT code.", "cubic_cell_side_angstrom": 10.849, "positions_angstrom": {"In": [[0.37, 4.42, 1.85], [1.39, 4.33, 9.46], [3.45, 3.66, 2.22], [9.73, 2.67, 7.08], [7.3, 3.6, 1.46], [9.09, 10.24, 4.44], [6.17, 7.87, 7.89], [1.05, 10.25, 5.57], [4.99, 5.23, 10.39], [8.22, 10.69, 7.23], [1.96, 8.47, 8.63], [9.2, 5.12, 4.52], [7.25, 7.89, 4.61], [7.7, 10.43, 1.53], [4.25, 1.1, 4.67], [1.59, 3.5, 5.46], [8.46, 4.54, 9.47], [9.46, 7.57, 7.22], [6.08, 1.99, 9.81], [4.89, 8.73, 10.73], [1.85, 1.29, 7.93], [3.89, 8.71, 5.43], [2.34, 6.88, 0.69], [0.1, 1.47, 2.6]], "Mg": [[7.43, 7.18, 1.08], [9.0, 9.3, 10.08], [9.78, 1.72, 10.23], [1.94, 6.77, 3.61], [4.13, 3.36, 7.5], [10.18, 7.83, 2.39], [5.34, 4.04, 4.89], [2.32, 9.76, 2.44]], "O": [[5.58, 7.05, 9.65], [3.98, 1.33, 8.04], [6.12, 2.2, 4.47], [2.03, 10.11, 7.43], [0.41, 5.86, 0.05], [7.26, 4.85, 5.2], [7.47, 6.28, 7.46], [1.31, 8.06, 2.18], [10.14, 2.76, 1.23], [7.37, 9.84, 5.49], [5.17, 3.62, 9.13], [2.15, 3.44, 7.73], [9.08, 7.11, 5.22], [6.91, 8.94, 0.35], [10.43, 4.11, 5.8], [6.43, 0.71, 8.15], [3.85, 7.53, 3.63], [9.42, 1.07, 8.32], [2.91, 10.32, 4.34], [2.84, 8.59, 10.47], [4.85, 9.54, 8.6], [0.64, 6.91, 7.42], [1.51, 8.09, 5.13], [6.46, 6.96, 2.89], [8.62, 1.65, 5.46], [8.1, 8.86, 8.33], [9.26, 0.02, 0.31], [10.01, 9.63, 6.32], [5.37, 4.64, 6.75], [1.35, 3.05, 3.34], [4.1, 1.61, 2.59], [4.7, 5.02, 3.37], [8.51, 8.86, 2.93], [5.24, 3.68, 1.03], [5.64, 7.72, 5.89], [1.65, 0.58, 1.49], [7.44, 5.35, 0.33], [4.27, 9.96, 1.65], [9.32, 7.63, 0.58], [6.08, 0.88, 0.83], [9.43, 6.35, 9.08], [3.09, 7.47, 7.06], [7.91, 2.71, 10.49], [0.06, 8.37, 9.64], [4.52, 6.73, 1.23], [0.82, 1.54, 6.14], [8.08, 0.83, 3.13], [7.85, 3.76, 7.61], [3.66, 2.93, 5.4], [8.23, 3.38, 3.31], [2.08, 3.12, 0.51], [1.1, 1.23, 9.84], [3.68, 1.12, 10.84], [10.34, 3.54, 9.13], [10.19, 5.88, 2.89], [4.83, 10.56, 6.16], [1.98, 5.61, 5.31], [2.93, 5.61, 9.94], [2.21, 5.38, 2.2], [0.11, 10.59, 3.66]], "Si": [[4.96, 0.08, 7.74], [4.54, 0.67, 1.33], [6.96, 4.9, 6.8], [10.27, 7.01, 10.27], [4.88, 6.55, 2.83], [7.7, 2.05, 4.17], [2.09, 1.49, 0.23], [1.76, 6.9, 6.26]]}}, "density": {"method": "The volume that VASP's r²SCAN+rVV10 gave after the learned potential's quench.", "known_error": "It was 4% from the measured density (root mean square) in 45 oxide glasses and dense films.", "g_per_cm3": 5.38}, "thermal_conductivity": {"method": "Calculated by the harmonic theory of Allen and Feldman, in r²SCAN+rVV10 without spin, by our plane-wave PAW DFT code. That relaxed the cell's atoms again at its volume, to 0.003 eV/Å, and found its force constants by perturbation theory, at 500 eV and Γ. They were interpolated to 4×4×4 wavevectors, with the long-ranged forces of the Born charges. A mode's diffusivity sums its couplings to the others by the heat flux, and we gave that sum's delta function a Gaussian's standard deviation of 1.1 meV, which is four spacings of the lower half of the modes. The modes have Bose–Einstein statistics, and the structure is frozen at every temperature. Anharmonicity, the long free paths of sound waves, any electrons' heat and a film's interfaces are left out.", "known_error": "It usually reads low, and it failed its check on films. For about 55 bulk oxide glasses at room temperature, it gave a median 0.8 of the measured value, and 0.65 to 1.1 for eight in ten. About a quarter of those were measured as diffusivities, which we multiplied by our own heat capacities. For 19 oxide and nitride films the median was 0.8 too, but that range was 0.5 to 1.6, and it predicted the changes between one laboratory's films no better than assuming none. In–Zn and In–Ga–Zn oxides read 0.45 to 0.75, and no oxide of Hf or Zr could be checked. Other temperatures are nearly unchecked, and the cold values can be much lower still, as Si₃N₄'s was at 100 K.", "at_300_k_w_per_m_k": 0.701, "along_x_y_and_z_at_300_k_w_per_m_k": [0.709, 0.681, 0.712], "by_temperature_w_per_m_k": {"100 K": 0.394, "150 K": 0.517, "200 K": 0.602, "250 K": 0.66, "300 K": 0.701, "400 K": 0.752, "500 K": 0.78, "600 K": 0.797}}, "dielectric_response": {"method": "Perturbation theory in r²SCAN+rVV10 by our DFT code, on a shifted 2×2×2 mesh, with the ions' part from the harmonic modes at Γ. One soft mode can dominate that part in a cell.", "known_error": "These weren't themselves checked against measurements. In 356 oxide cells both constants were a median 2% above those of a method in VASP, whose static constant erred by about 25% against measured oxides. That one was 1.6 to 1.8 times too high for five of nine films with much La or Zr, and only 0.4 to 0.6 of the four highest measured constants, those of Nb₂O₅, SrTa₂O₆, LaLuO₃ and a bismuth borate.", "electronic_dielectric_constant": 3.62, "static_dielectric_constant": 14.3, "mean_born_charges_e": {"In": 3.15, "Mg": 2.13, "O": -1.96, "Si": 3.13}}, "notes_on_the_results": {"remarks": ["1 of the 6 melts showed Bragg peaks at first, and ended amorphous only when cooled again, faster."]}, "run_times": ["r²SCAN+rVV10 relaxation, perturbation theory with a field and Allen–Feldman sums in our DFT code (100 atoms): 538 s on 16 vCPUs (AMD EPYC)."]}